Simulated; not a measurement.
{"step": "Ni(CH2CHCH2)(Cp)* → Ni(cyclo[CCHCHCHCH])(CH2CHCH2)* + H*", "covered_by": "Al*, 12 in the cell, or 12.8 a nm²", "abbreviations": {"Cp": "cyclopentadienyl, C5H5"}, "face": "NiAl(110)", "about": "Part of a network of reactions for the thermal atomic layer deposition of NiAl on itself. The slab was cut from the crystal at rev-vdW-DF2's lattice (a = 2.881 Å), and is 6.2 Å thick, with its lowest 50% of atoms held and Al and Ni outermost. In rev-vdW-DF2 it had the lowest surface energy of 8 endings of 5 low-index faces that aren't polar, each in its smallest cell, at chemical potentials midway between those of the film's equilibria with its two neighbouring solids. In rev-vdW-DF2's tests of this slab with Cl, CO and an adatom, a finer k-mesh than the energies' moved an energy of adsorption by up to 0.02 eV (1.2%), a wider cell (where the site was the same) by 0.01 eV (1.1%), and more held layers by 0.04 eV (2.9%), where the percentages are of those energies' mean size.", "method": "Plane-wave PAW DFT in our DFT code. rev-vdW-DF2 made the structures and vibrations, from starts that learned potentials proposed, and r²SCAN+rVV10, optB88-vdW and RPBE are single points on those structures. optB88-vdW is close kin to rev-vdW-DF2, so their agreement shows little. RPBE has no dispersion, so it binds large fragments too weakly, to the slab and to each other. A star marks what is adsorbed. Energies are electronic, with no zero-point energy unless they say so. PET-MAD ran with D3 dispersion. The slab is Al32Ni32, with its lowest 32 atoms held, in a cell of 0.94 nm² by 27.5 Å, with a dipole correction. Its k-mesh is 2×2 shifted for structures and 3×3 for energies, which are extrapolated from a Gaussian smearing of 0.2 eV. Each energy had a search for lower electronic states. rev-vdW-DF2's also tested for a magnet, and the other methods have spin only where it found one. In a bond or a structure the slab's atoms are marked (s) and the layer's (l), and z is from the slab's highest atom under the layer alone. Atoms count as bonded within 1.22 times the sum of their covalent radii plus 0.1 Å, and hollows of different stacking aren't told apart. Wavenumbers are with the slab held still, so by the reduced mass the stretch of a bond to one of its atoms is too low, by up to about half where that atom is much the lighter. The layer is held still too, so the stretch of a heavy atom's bond to one of its light atoms can be several times too low. The layer serves as the surface. Its atoms stay near their places in the lowest arrangement found in which all touch the slab, and none of the slab's moves by over about 1.8 Å. Each energy is taken against that layer alone. Whatever the equation names is added to the whole layer. Whether such a layer would form, or last at a process's temperature, isn't tested here. Each reactant and product is at its lowest found, in a cell of its own with the whole layer.", "the_layer_alone_in_rev-vdW-DF2": {"copies_by_their_bonds": {"Al to 2 Al and 2 Ni": 8, "Al to 2 Al": 4}, "contacts_of_bonding_length_between_copies": {"Al–Al": 24}}, "search": "The learned potential PET-MAD began 18 scans and 40 guesses with the bonds half made, and refined the lowest. Another search began from a low pose of Ni(CH2CHCH2)(Cp)* that DFT had relaxed. DFT tried only the lowest few paths, and a lower one may exist. Moves between sites are taken to be faster than the step.", "known_errors": ["Against 15 barriers of small molecules on Ru, Rh, Ir and NiAl, derived from measurements (three are those of functionals that match molecular beams, one of them RPBE), the mean absolute error was 0.41 eV (46% of the mean size) in rev-vdW-DF2, 0.50 (55%) in r²SCAN+rVV10, 0.35 (39%) in optB88-vdW and 0.16 (18%) in RPBE. On average rev-vdW-DF2 put the 7 from the gas 0.56 eV (77%) too low, the 5 splittings on the surface 0.29 eV (31%) too low and the 3 recombinations 0.28 eV (22%) too high. In rev-vdW-DF2, 29 differences between them of over 0.2 eV (0.87 on average) were 58% off, and 86% had the right sign. So rev-vdW-DF2 missed our pass mark (0.2 eV and 25%, with differences under 50% off and 85% right in sign). RPBE met it. Trends between faces are barely tested. No measured case had a halogen, a precursor or a large ligand, or was on Mo or a silicide.", "In all 26 whole reactions that were checked against tabulated enthalpies (of metal halides, carbonyls and RuO₄), all four methods put the way from the gaseous precursor to the film too far uphill, by a mean 1.6 to 1.9 eV a molecule (47% to 57% of the mean size). Their spread doesn't show this error, and how it's shared among the steps is unknown.", "That check is of clean faces. Among spectators only two values were checked, water's binding among O on Ru and CO's barrier to burning among O on Rh (with 0.44 of a layer, against the measured 0.5), and the mean absolute error was 0.18 eV (20% of the mean size) in rev-vdW-DF2, 0.33 (37%) in r²SCAN+rVV10, 0.18 (21%) in optB88-vdW and 0.27 (30%) in RPBE. These are too few for a pass.", "A lower arrangement may exist. A fragment that is no step's reactant has seldom had such a start.", "Of 161 random states and tops on covered faces, a search twice as long from another seed found one lower by over 0.1 eV for 29 (18%), by 1.12 eV at most, and only a higher one for 25. It found one for 1 of the 2 that had none.", "In 14 random cases with no spin in the narrower cells, VASP's r²SCAN+rVV10 gave the saddles' heights over their two ends within 0.008 eV of this program's on average (1.0% of their mean size), and 0.04 eV at worst."], "outcome": "The top is a saddle that was converged on DFT's forces, with a negative curvature along its mode. DFT relaxations from its two sides gave the structures before and after it. Those could stop at 0.05 eV/Å, so either may be a shelf and no true minimum.", "top_above_the_reactants_eV": {"covered": {"r²SCAN+rVV10": 2.26, "optB88-vdW": 2.27, "RPBE": 2.18}, "clean": {"rev-vdW-DF2": 0.79, "r²SCAN+rVV10": 0.69, "optB88-vdW": 0.89, "RPBE": 1.32}}, "top_above_the_free_molecule_eV": {"covered": {"r²SCAN+rVV10": 0.3, "optB88-vdW": 0.17, "RPBE": 1.57, "signs": "agree"}, "clean": {"rev-vdW-DF2": 0.19, "r²SCAN+rVV10": 0.02, "optB88-vdW": 0.2, "RPBE": 1.5}}, "top_above_the_products_eV": {"covered": {"r²SCAN+rVV10": 2.21, "optB88-vdW": 2.28}, "clean": {"rev-vdW-DF2": 1.61, "r²SCAN+rVV10": 1.74, "optB88-vdW": 1.54, "RPBE": 1.18}}, "reaction_energy_eV": {"covered": {"rev-vdW-DF2": 0.01, "r²SCAN+rVV10": 0.05, "optB88-vdW": -0.01, "RPBE": 0.02, "range": "0.06 eV, of values near zero (0.06 eV without RPBE)", "signs": "too near zero to tell"}, "clean": {"rev-vdW-DF2": -0.82, "r²SCAN+rVV10": -1.05, "optB88-vdW": -0.65, "RPBE": 0.15}}, "rise_of_the_top_from_the_clean_face_eV": {"r²SCAN+rVV10": 0.28, "optB88-vdW": -0.03, "RPBE": 0.07, "signs": "too near zero to tell"}, "rates": {"about": "By transition-state theory, at kT/h over the highest in free energy of the top and the two sides, with no tunnelling, diffusion or count of equivalent paths. Where two fragments meet, a constant is per site, and is to be multiplied by both coverages. The adsorbate's atoms vibrate harmonically on a rigid slab, with imaginary modes and those under 50 cm⁻¹ raised to that, which understates the entropy of what is loosely bound. They leave out the layer's own vibrations and the entropy of its arrangements.", "°C": [200, 300, 400], "forward": {"rev-vdW-DF2_zero_point_change_to_the_top_eV": -0.17, "rev-vdW-DF2_prefactor_over_the_top_at_300_°C_per_s": "2.5e+12", "log10_rate_constant_per_s": {"rev-vdW-DF2": [-8.9, -5.2, -2.5], "r²SCAN+rVV10": [-10.0, -6.0, -3.2], "optB88-vdW": [-10.0, -6.1, -3.3], "RPBE": [-9.1, -5.3, -2.6], "range": [1.1, 0.9, 0.8], "range_without_RPBE": [1.1, 0.9, 0.8]}}, "backward": {"rev-vdW-DF2_zero_point_change_to_the_top_eV": -0.04, "rev-vdW-DF2_prefactor_over_the_top_at_300_°C_per_s": "5.9e+12", "log10_rate_constant_per_s": {"rev-vdW-DF2": [-9.8, -5.9, -3.1], "r²SCAN+rVV10": [-10.4, -6.3, -3.4], "optB88-vdW": [-11.1, -6.9, -4.0], "RPBE": [-9.9, -5.9, -3.1], "range": [1.3, 1.0, 0.9], "range_without_RPBE": [1.3, 1.0, 0.9]}}, "from_the_gas": {"about": "Of an ideal gas that is trapped at every collision, and then either leaves or takes this step, on 15 sites a nm².", "collisions_per_site_and_s_at_10_Pa": [6300.0, 5700.0, 5300.0], "log10_chance_per_collision": {"rev-vdW-DF2": [-6.0, -5.8, -5.6], "r²SCAN+rVV10": [-7.0, -6.6, -6.3], "optB88-vdW": [-5.6, -5.4, -5.2], "RPBE": [-20.5, -17.7, -15.7], "range": [14.9, 12.3, 10.5], "range_without_RPBE": [1.4, 1.2, 1.1]}}}, "in_rev-vdW-DF2": {"apart": {"Ni(CH2CHCH2)(Cp)*": "Ni to 4 Al; C to 1 Al (×3)", "Ni(cyclo[CCHCHCHCH])(CH2CHCH2)*": "Ni to 5 Al; C to 1 Al (×5)", "H*": "H to 2 Al"}, "along_the_path": {"before": {"eV_against_the_top_on_the_structures_mesh": -1.88, "parting_C14–H15_Å": 1.11, "bonded": "Ni to 4 Al; C to 1 Al (×2)"}, "top": {"eV_against_the_top_on_the_structures_mesh": 0.0, "parting_C14–H15_Å": 1.37, "bonded": "Ni to 2 Al; C to 1 Al; C to 2 Al; H to 1 Al"}, "after": {"eV_against_the_top_on_the_structures_mesh": -1.18, "parting_C14–H15_Å": 2.69, "bonded": "Ni to 2 Al; C to 1 Al; C to 2 Al; H to 2 Al"}}, "at_the_top": {"bonds_to_the_slab_Å": {"Ni1–Al(l)": [2.45, 2.54], "C2–Al(l)": [2.05], "C14–Al(l)": [2.2], "H15–Al(l)": [1.84]}, "own_bonds_Å": {"Ni1–C5": 2.08, "C2–C5": 1.48, "Ni1–C7": 2.04, "C5–C7": 1.41, "C10–C12": 1.41, "Ni1–C14": 2.28, "C12–C14": 1.48, "C14–H15": 1.37, "C14–C16": 1.49, "C10–C18": 1.43, "C16–C18": 1.4}, "bader_charge_e": "not given, as its basins were doubtful", "work_function_eV": {"the_layer_alone": 4.4, "with_it": 3.52}, "wavenumbers_cm-1": "932i 66 71 92 112 122 139 169 174 215 229 268 294 350 391 408 489 525 546 590 724 746 771 800 811 813 853 867 879 883 926 944 999 1003 1030 1037 1082 1103 1160 1201 1219 1248 1344 1362 1371 1393 1415 1462 2924 2979 2989 3037 3076 3101 3106 3122 3136"}}, "notes": ["Ni(CH2CHCH2)(Cp)* is bound differently on the clean face (no bond to the slab), so the two faces' values are of unlike states.", "The two faces' tops are bound in unlike ways, so their difference includes a change of path."], "doubts": ["Some of these results are doubtful; see the notes after them."], "notes_on_the_results": {"doubts": ["Ni(CH2CHCH2)(Cp)* moves an atom of the slab or the layer by 0.85 Å, so it doesn't simply lie on the face as that was cut.", "Ni(cyclo[CCHCHCHCH])(CH2CHCH2)* moves an atom of the slab or the layer by 0.86 Å, so it doesn't simply lie on the face as that was cut.", "Ni(cyclo[CCHCHCHCH])(CH2CHCH2)* has a ring that lies on the surface, and holds its Ni by only one carbon, so it's well on the way to splitting.", "In rev-vdW-DF2 3 of 6 starts of Ni(cyclo[CCHCHCHCH])(CH2CHCH2)* didn't stay as they were. The lowest of those became Ni(CH2CHCH2)* + cyclo[CCHCHCHCH]*, 0.07 eV below the given state, which may be short-lived.", "Ni(cyclo[CCHCHCHCH])(CH2CHCH2)* on the clean face has a ring that lies on the slab, and holds its Ni by only one carbon, so it's well on the way to splitting.", "The top moves an atom of the slab or the layer by 0.86 Å, so it doesn't simply lie on the face as that was cut."]}, "run_times": ["a search for a fragment's layers with the learned potential PET-MAD (84 atoms): 852 s on 16 vCPUs (AMD EPYC).", "anneals by molecular dynamics, and relaxations with a learned potential, and not DFT (76 atoms): 113 s on one shared H100.", "relaxations with a learned potential, and not DFT (76 atoms): 1 s on one shared H100.", "rev-vdW-DF2 relaxation of a slab in our DFT code, 5 runs (76 atoms): 21 to 111 s each on 16 vCPUs (AMD EPYC, Intel Xeon).", "rev-vdW-DF2 single point on a slab in our DFT code, with a search for lower electronic states, 4 runs (76 to 95 atoms): 25 to 753 s each on 16 vCPUs (AMD EPYC, Intel Xeon).", "a search for a fragment's poses with the learned potential PET-MAD (95 atoms): 1,262 s on 16 vCPUs (AMD EPYC).", "a search for a step's saddles with the learned potential PET-MAD, 2 runs (95 atoms): 1,719 to 1,805 s each on 16 vCPUs (AMD EPYC, Intel Xeon).", "rev-vdW-DF2 search for a saddle and its ends in our DFT code, with the learned potential PET-MAD choosing the steps, 2 runs (95 atoms): 886 to 1,617 s each on 16 vCPUs (AMD EPYC, Intel Xeon).", "r²SCAN+rVV10 single point on a slab in our DFT code, with a search for lower electronic states, 2 runs (76 to 95 atoms): 127 to 168 s each on 16 vCPUs (Intel Xeon).", "optB88-vdW single point on a slab in our DFT code, with a search for lower electronic states, 2 runs (76 to 95 atoms): 31 to 45 s each on 16 vCPUs (AMD EPYC).", "RPBE single point on a slab in our DFT code, with a search for lower electronic states, 2 runs (76 to 95 atoms): 27 to 105 s each on 16 vCPUs (AMD EPYC, Intel Xeon).", "rev-vdW-DF2 force constants of an adsorbate by finite differences in our DFT code, 4 runs (95 atoms): 267 to 1,223 s each on 16 vCPUs (AMD EPYC, Intel Xeon)."]}